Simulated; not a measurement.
{"formula": "Na3AlP2", "space_group": "Ibam", "property": "orbital make-up of the electronic states", "method": {"name": "r²SCAN, with Löwdin's projections of the states", "program": "our DFT code", "known_error": "In our tests on 61 crystals, our DFT code and VASP agreed within 0.05 eV on a centre and 1 point on a share nine times in ten, but another choice of orbitals often changes a share by 10 to 60% of itself, and typically moves a centre by 0.1 eV, or by 0.3 for an early metal's d and 0.7 for a metal's p."}, "notes": ["Our DFT code projects the states on free atoms' orbitals, made orthogonal by Löwdin's method, and our own script averages over energy, so counts and shares are approximate.", "A shell's centre is the mean energy of the middle 80% of its filled states, over all its element's atoms, and its marks are the means around their 10% and 90% points. Its count includes its share of the bonds, so a formally empty shell has one too.", "Energies are from the valence-band top, and states are counted down to −17 eV. A shell may have gaps between its marks, so its centre is a mean and needn't be a level. Weight in a distant band can pull a mark far out, and the centre too.", "The shares of the highest filled and the lowest empty state are means over any states that are degenerate with them. Those within 0.3 eV can differ, since a flatter band nearby can outweigh that state.", "The remaining notes are on the crystal's structure and ground state.", "The gap in r²SCAN is typically 20 to 30% too narrow, by our tests."], "caution": "Some of these results are doubtful; see the notes after them.", "values": {"filled_shells": {"Al 3p": {"electrons_per_atom": 1.9, "centre_eV": null, "lower_mark_eV": null, "upper_mark_eV": -1.4}, "P 3p": {"electrons_per_atom": 4.4, "centre_eV": -1.58, "lower_mark_eV": -3.9, "upper_mark_eV": -0.3}}, "shares_within_0.3_eV_of_the_valence_band_top_percent": {"P 3p": 94, "Al 3p": 1, "the rest": 5}, "shares_within_0.3_eV_of_the_conduction_band_bottom_percent": {"Al 3p": 15, "P 3p": 5, "the rest": 80}, "shares_of_the_highest_filled_state_percent": {"P 3p": 96, "the rest": 4}, "shares_of_the_lowest_empty_state_percent": {"Al 3p": 14, "P 3p": 3, "the rest": 84}}, "structure": {"cell": {"a": 6.758, "b": 13.198, "c": 6.003}, "sites": [["Na", "4a", 0, 0, 0.25], ["Na", "8j", 0.1881, 0.3091, 0], ["Al", "4b", 0.5, 0, 0.25], ["P", "8j", 0.1975, 0.6013, 0]], "relaxed_in": "r²SCAN", "starting_structure": "a measured one from the Crystallography Open Database"}, "ground_state": {"method": "r²SCAN", "program": "our DFT code", "energy_above_hull_meV_per_atom": 0, "magnetic_order": "none"}, "notes_on_the_results": {"notes": ["Part of Al 3p lies far down, among the s bands, which pull its lower mark down to −9.6 eV, and can pull its centre too, which comes out at −4.86 eV, so neither is given as a value.", "The rest of the states lies in shells that aren't named, such as most elements' outer s, or in no orbital, as between the atoms. At the conduction-band bottom it is so large that the named shells are a poor description. Most metals' empty p shells aren't projected on, so their neighbours' counts and shares take in part of that weight."]}, "run_times": {"this_property": ["Our DFT code, r²SCAN single point with density of states (12 atoms, 5×5×5 k-mesh, 10×10×10 k-mesh for the density of states): 14 s on 16 vCPUs (AMD EPYC)."]}}